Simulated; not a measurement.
{"formula": "YZn11", "space_group": "I4_1/amd", "property": "orbital make-up of the electronic states", "method": {"name": "r²SCAN, with Löwdin's projections of the states", "program": "our DFT code", "known_error": "In our tests on 61 crystals, our DFT code and VASP agreed within 0.05 eV on a centre and 1 point on a share nine times in ten, but another choice of orbitals often changes a share by 10 to 60% of itself, and typically moves a centre by 0.1 eV, or by 0.3 for an early metal's d and 0.7 for a metal's p."}, "notes": ["Our DFT code projects the states on free atoms' orbitals, made orthogonal by Löwdin's method, and our own script averages over energy, so counts and shares are approximate.", "A shell's centre is the mean energy of the middle 80% of its filled states, over all its element's atoms, and its marks are the means around their 10% and 90% points. Its count includes its share of the bonds, so a formally empty shell has one too.", "In our tests against measurement (in arXiv:1505.05245 and arXiv:2007.11150), r²SCAN put the d states of Zn and Cd 1.6 to 3.2 eV too high.", "Energies are from the Fermi level, and states are counted down to −17 eV. A shell may have gaps between its marks, so its centre is a mean and needn't be a level. Weight in a distant band can pull a mark far out, and the centre too.", "Densities of states are of both spins, and are converged to about 5%, except beside narrow peaks and in dips. Those at the Fermi level are averaged over about 0.1 eV, so beside a steep edge they take in its tail.", "The d shell of Y is wide enough to take in part of the neighbours' states, so its weight in the filled states and at the Fermi level can be too high."], "caution": "Some of these results are doubtful; see the notes after them.", "values": {"filled_shells": {"Y 4d": {"electrons_per_atom": 3.0, "centre_eV": -2.41, "lower_mark_eV": -6.9, "upper_mark_eV": -0.5}, "Zn 3d": {"electrons_per_atom": 10.0, "centre_eV": -8.07, "lower_mark_eV": -8.8, "upper_mark_eV": -7.5}}, "states_at_the_fermi_level_per_eV_per_atom": 0.21, "mean_states_per_eV_per_atom_in_ranges_from_the_fermi_level": {"−1.5 to 0 eV": 0.24, "−0.3 to 0 eV": 0.21, "0 to 0.3 eV": 0.22, "0 to 1.5 eV": 0.26}, "shares_at_the_fermi_level_percent": {"Y 4d": 27, "Zn 3d": 3, "the rest": 70}, "states_at_the_fermi_level_per_eV_per_atom_of_its_element": {"Y 4d": 0.68, "Zn 3d": 0.006}}, "structure": {"origin_choice": 2, "cell": {"a": 10.43, "c": 6.707}, "sites": [["Y", "4a", 0, 0.75, 0.125], ["Zn", "4b", 0, 0.25, 0.375], ["Zn", "8d", 0, 0, 0.5], ["Zn", "32i", 0.1216, 0.045, 0.1768]], "relaxed_in": "r²SCAN", "starting_structure": "a calculated one from the Open Quantum Materials Database"}, "ground_state": {"method": "r²SCAN", "program": "our DFT code", "energy_above_hull_meV_per_atom": 0, "magnetic_order": "none"}, "notes_on_the_results": {"notes": ["Within 1.5 eV of the Fermi level the density of states, per eV and atom and averaged over about 0.1 eV, is highest (0.43) at the lower end of that range. Within 1.5 eV of the Fermi level it is lowest (0.16) at −0.50 eV.", "The rest of the states lies in shells that aren't named, such as most elements' outer s, or in no orbital, as between the atoms. At the Fermi level it is so large that the named shells are a poor description. Most metals' empty p shells aren't projected on, so their neighbours' counts and shares take in part of that weight."]}, "run_times": {"this_property": ["Our DFT code, r²SCAN single point with density of states (24 atoms, 7×7×7 k-mesh, 12×12×12 k-mesh for the density of states): 2.1 min on 16 vCPUs (Intel Xeon)."]}}